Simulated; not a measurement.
{"formula": "NaGaP", "space_group": "C2/m", "property": "relaxed structure and formation energy", "method": {"name": "r²SCAN", "program": "dft", "known_error": "On compounds other than oxides and halides in our tests, it missed measured formation enthalpies by 0.06 eV per atom and volumes by 1.6% on average. Its competing phases and elements may have used any of our builds. Put on one zero, their energies agreed within 0.13 meV per atom in nine of ten, but about one magnetic run in fifty ended in another state."}, "notes": ["A learned potential took the relaxation's first steps, and DFT finished it. No distortion of lower symmetry was looked for, except any that an order of spins or orbitals brings, so the crystal may be unstable against one.", "The hull is built from a list of measured and predicted phases of these elements, in the same method. Most of those were relaxed by a learned potential and then loosely by DFT, which in a few left the potential's cell as it was.", "Our list of phases has no other structure of this formula, so none was compared."], "structure": {"cell": {"a": 9.583, "b": 3.865, "c": 7.024, "beta": 100.09}, "sites": [["Na", "4i", 0.125, 0, 0.3443], ["Ga", "4i", 0.3812, 0, 0.0511], ["P", "4i", 0.1783, 0, 0.7708]], "relaxed_in": "r²SCAN", "before_relaxation": {"source": "a calculated one from the Alexandria database", "space_group": "C2/m", "cell": {"a": 9.645, "b": 3.901, "c": 7.097, "beta": 100.06}, "sites": [["Na", "4i", 0.1251, 0, 0.3456], ["Ga", "4i", 0.3806, 0, 0.0514], ["P", "4i", 0.1783, 0, 0.7699]]}}, "values": {"formation_energy_eV_per_atom": -0.504, "energy_above_hull_meV_per_atom": 0, "cohesive_energy_eV_per_atom": 2.94, "band_gap_eV": 0.77, "gap_is_direct": false, "least_direct_gap_eV": 1.09, "density_g_per_cm3": 3.21, "volume_Å3_per_atom": 21.34, "magnetic_order": "none", "dimensions_of_bonding": 3, "is_polar": false, "nearest_neighbours_Å": {"Ga–P": 2.42, "Na–P": 2.88}, "neighbours": {"Na": "4 P (1 at 2.88, 2 at 2.91 and 1 at 2.95 Å) [NaP₄, with angles of 83, 106 and 126°]", "Ga": "3 P (2 at 2.42 and 1 at 2.51 Å) and 1 Ga at 2.50 Å [GaP₃, with angles of 101 and 106°]", "P": "3 Ga (2 at 2.42 and 1 at 2.51 Å) and 4 Na (1 at 2.88, 2 at 2.91 and 1 at 2.95 Å)"}, "shortest_distances_of_other_pairs_Å": {"Na–Ga": 3.38, "Na–Na": 3.52}, "lowest_mixture_of_other_formulas": [{"formula": "Na3GaP2", "space_group": "P2_1/c", "share_of_atoms": 0.565, "formation_energy_eV_per_atom": -0.542, "structure_is_by_analogy": true}, {"formula": "GaP", "space_group": "F-43m", "share_of_atoms": 0.29, "formation_energy_eV_per_atom": -0.526, "structure_is_from": "the Materials Project"}, {"formula": "Na7Ga13", "space_group": "R-3m", "share_of_atoms": 0.145, "formation_energy_eV_per_atom": -0.23}], "energy_above_that_mixture_meV_per_atom": -11}, "notes_on_the_results": {"notes": ["Through its 4 P, Na shares edges with 3 Na and 1 Ga, and corners with 6 Na (Na–P–Na 83 to 126°) and 10 Ga. Through its 3 P, Ga shares edges with 1 Na and 2 Ga, and corners with 10 Na and 2 Ga (Ga–P–Ga 106°).", "The formation energy is relative to bcc Na, α-Ga and black P (measured enthalpies usually start from red P or else from white P, which lies higher).", "The relaxed crystal is itself among the listed phases, one from Alexandria.", "No moments survive from a start with parallel spins.", "The band gap is indirect, from a point near k = (1, 0.08, 0) to a point near k = (0.55, 0, −0.13). The least direct gap lies at a point near k = (0.64, 0, −0.13). Here k is in the reciprocal axes of the conventional cell.", "At its size, the gap in r²SCAN is typically 20 to 40% too narrow, by our tests, and can be under half the real one."]}, "run_times": {"relaxation_and_ground_state": ["The learned potential PET-MAD, first guess at the structure, which DFT may not use (6 atoms): 14 s on 4 vCPUs (Intel Xeon).", "r²SCAN single point, 2 runs (6 atoms): 6 s (72 k-points, spin-polarised) and 15 s (300 k-points) on 4 vCPUs (Intel Xeon).", "r²SCAN relaxation (6 atoms, 162 k-points, 5 steps): 8 s on 16 vCPUs (AMD EPYC).", "r²SCAN single point with band energies, 4 runs (6 atoms, 200 k-points): from 4 s (bands at 30 k-points) to 15 s (bands at 265 k-points) on 4 vCPUs, summing to 29 s.", "Together these used 6.4 vCPU-minutes."]}}